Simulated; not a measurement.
{"property": "migration barrier of a dopant or an impurity", "host": "GaAs", "host_structure": "zinc-blende", "guest": "Fe", "defect": "interstitial Fe", "charge": 1, "unpaired_electrons": 3, "choice_of_charge": "A rough first look in r²SCAN tried the charges +2, +1 and 0. This one was taken as the lowest of those over part of the gap. It needn't be the stable one at a given Fermi level.", "definition": "The highest point of the lowest path that was found on which the guest can travel without end in at least one direction, counted from the defect's lowest form (a form is a relaxed local minimum), at a fixed charge and spin. As for diffusion in equilibrium, the path needn't pass through that form, though a guest that starts there has to get out of it first. The guest may take a host atom's site while that atom stays beside it (within 3.3 Å for the lowest form, unless the path has a lower one, and about 4.7 Å on the way, or 0.3 Å more in the larger cell). It leaves out the energy to form the defect, and any trapping at others.", "method": "Plane-wave PAW DFT in our DFT code, on the host's r²SCAN lattice, with the supercell fixed and all atoms free. Forms were relaxed from many starts and joined by climbing-image elastic bands, in r²SCAN at 420 eV, in 64 sites with 2×2×2 k-points. The search then went on from its low forms and hops in 216 sites with one mean-value k-point. In all it took 110 relaxations and 41 bands in r²SCAN. r²SCAN's barrier is from single points on the deciding structures, at 520 eV with 2×2×2 k-points. HSE06's adds to each of those the change from r²SCAN to HSE06 in the 64-site cell, where both relaxed the forms and the bands. HSE06 had no search of its own. The number of unpaired electrons was held, and a path on which it changes could be lower. A charged cell has a uniform background, and no correction, which would nearly cancel in a barrier. There is no zero-point, thermal, spin–orbit or added dispersion term.", "known_errors": "Against measured barriers of interstitials, r²SCAN missed 13 in covalent semiconductors, mostly silicon, by 0.11 eV on average (at worst 0.75 too low); 5 of H, Li and He in TiO₂, SnO₂ and In₂O₃ by 0.42 eV on average (at worst 1.15 too low); and 10 loosely measured ones, most in nitrides, by 0.43 eV on average (at worst 1.15 too low). HSE06 did about as well. None was of a halogen or in HfO₂, ZrO₂ or Al₂O₃, and a measured barrier can include trapping or be along a harder direction. The search can miss a lower form or path. A second one, with other random starts and twice the effort, moved 3 of 97 barriers by over 0.1 eV. VASP, on the same structures, came within 0.02 eV of 18 r²SCAN barriers of closed-shell defects in hosts with a gap, on average, and 0.11 at worst.", "doubts": ["Some of these results are doubtful; see the notes after them."], "migration_barrier_eV": {"r2SCAN": 0.39, "HSE06": 0.47}, "r2SCAN_barrier_is_for_travel": "in all three dimensions", "directions": {"about": "These are r²SCAN's as relaxed, and those by extent count from form A. Directions and planes are in the conventional cell, and stand for their equivalents, which together may span more dimensions than one path does. All but the lowest had a lighter search, and so are upper bounds.", "r2SCAN_barriers_by_extent_of_travel_eV": {"in all three dimensions": 0.37}}, "path": {"about": "Structures and energies here are r²SCAN's as relaxed, before the final single points, and energies count from form A. A letter stands for all of a form's copies by symmetry, and a hop may be taken either way. Up to five of the lowest forms are listed, with those on the path. Other atoms than those named may lie well off their sites.", "forms": {"A": {"r2SCAN_energy_eV": 0.0, "is": "Fe between the sites. Nearest to the guest are 4 Ga at 2.54 to 2.59 Å, 1 As at 2.63 Å and 5 As at 2.86 to 3.00 Å."}, "B": {"r2SCAN_energy_eV": 0.1, "is": "Fe between the sites. Nearest to the guest are 3 As at 2.42 to 2.43 Å and 3 Ga at 2.51 to 2.52 Å."}, "C": {"r2SCAN_energy_eV": 0.11, "is": "Fe between the sites. Nearest to the guest are 4 As at 2.46 to 2.57 Å, 1 Ga at 2.60 Å and 4 Ga at 2.92 to 2.93 Å."}}, "hops": [{"hop": 1, "between": ["A", "B"], "largest_moves": "Fe by 1.4 Å", "r2SCAN_energies_along_it_eV": [0.0, 0.05, 0.37, 0.18, 0.1], "is_the_highest": true, "its_moments_or_occupations_change_on_the_way": true}, {"hop": 2, "between": ["B", "B"], "largest_moves": "Fe by 1.6 Å", "r2SCAN_energies_along_it_eV": [0.1, 0.14, 0.12, 0.13, 0.2, 0.12]}], "a_sequence_of_hops_that_repeats": [1, 2, 1], "at_the_highest_saddle": "Nearest to the guest are 1 As at 2.34 Å, 3 Ga at 2.42 to 2.59 Å and 2 As at 2.57 to 2.58 Å."}, "other_spins_with_energies_over_this_lowest_form": [{"unpaired_electrons": 1, "lowest_form_eV": {"r2SCAN_in_the_smaller_cell": 0.77}, "top_of_its_path_eV": {"r2SCAN_in_the_smaller_cell": 1.19}}], "r2SCAN_as_relaxed_by_sites_in_the_supercell_eV": {"64": 0.41, "216": 0.37, "64, for the larger cell's form and saddle": 0.41}, "structures": {"about": "The cells are the host's r²SCAN ones. The atoms are those within 4.5 Å of the guest, in Å from it, as r²SCAN relaxed them. The saddle needn't lie beside the lowest form.", "space_group": "F-43m (216)", "conventional_cell_ang": [[5.667, 0.0, 0.0], [0.0, 5.667, 0.0], [0.0, 0.0, 5.667]], "supercell_ang": [[0.0, 0.0, 17.001], [17.001, 0.0, 0.0], [0.0, 17.001, 0.0]], "lowest_form": ["Fe 0.00 0.00 0.00", "Ga 1.54 -1.32 1.54", "Ga -1.54 -1.32 -1.54", "Ga 1.44 1.59 -1.44", "Ga -1.45 1.59 1.45", "As 0.00 -2.63 0.00", "As 2.86 0.13 0.01", "As -0.01 0.13 -2.86", "As 0.01 0.13 2.86", "As -2.86 0.13 -0.01", "As 0.00 3.00 0.00"], "highest_saddle": ["Fe 0.00 0.00 0.00", "As -2.25 -0.43 0.49", "Ga -0.77 -2.02 -1.09", "Ga -0.80 1.11 2.06", "As 0.69 -0.42 -2.44", "As 0.67 2.45 0.47", "Ga 2.19 0.99 -0.97", "Ga 2.11 -1.81 1.86", "As 0.69 -3.27 0.44", "As 0.69 -0.40 3.30", "As 3.57 -0.42 0.46", "Ga -3.60 1.02 -0.98", "As -2.16 2.42 -2.38", "Ga -0.75 1.03 -3.82", "Ga -0.75 3.85 -0.98"]}, "notes_on_the_results": {"doubts": ["The search reached its limit of time before it had tried every likely hop, so a lower path is likelier than usual."]}, "warnings_in_any_run_including_those_set_aside": {"cutoff_below_recommended": "The cutoff of 420 eV is below the recommended 500 eV.", "changed_orbitals": "An atom's p, d or f electrons moved to other orbitals or atoms between two SCF runs.", "neb_electronic_states": "The barrier may be based on energies from two different electronic states.", "neb_end_point": "The first end point is at least 0.091 eV higher than another geometry on the same side of the energy maximum, so the barrier from this end point is underestimated.", "changed_spin": "The magnetic moment of an atom or the cell changed by 1.1 Bohr magnetons between two SCF runs.", "band_order_not_read": "Two electronic states cross at the path's highest point."}, "run_times": ["a first look at one charge, with several r²SCAN relaxations side by side, in our DFT code (65 atoms): 2,843 s on 16 vCPUs (AMD EPYC).", "a stretch of the search, which is many r²SCAN relaxations and elastic bands, in our DFT code, 12 runs (65 to 217 atoms): 4,384 to 12,345 s each on 32 vCPUs (AMD EPYC, Intel Xeon).", "r²SCAN single point, in our DFT code, 6 runs (65 atoms): 115 to 278 s each on 16 vCPUs (AMD EPYC, Intel Xeon).", "r²SCAN single point, at the higher cutoff and on the finer mesh, in our DFT code, 5 runs (217 atoms): 740 to 1,369 s each on 32 vCPUs (AMD EPYC).", "relaxations in r²SCAN and then in HSE06, in our DFT code, 3 runs (65 atoms): 809 to 2,105 s each on 16 vCPUs (AMD EPYC).", "relaxations in r²SCAN and then in HSE06, in our DFT code (65 atoms): 1,117 s on 32 vCPUs (AMD EPYC).", "elastic bands in r²SCAN and then in HSE06, with their ends' relaxations, in our DFT code, 4 runs (65 atoms): 3,226 to 6,718 s each on 32 vCPUs (AMD EPYC, Intel Xeon).", "HSE06 single point, in our DFT code (65 atoms): 794 s on 16 vCPUs (AMD EPYC).", "HSE06 single point, in our DFT code (65 atoms): 697 s on 32 vCPUs (AMD EPYC)."]}